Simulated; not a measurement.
{"formula": "As2Se3", "space_group": "P-1", "property": "point defect", "of": {"defect": "N on Se's site", "site": ["Se", "2i", 0.3219, 0.7824, 0.8853]}, "method": {"name": "HSE06 supercell at one k-point, with the atoms held where r²SCAN+rVV10 left them after a search in PBEsol, and corrected for its size", "program": "VASP 6.6.1, with our DFT code for the band gap and the permittivities, and pydefect 0.10.1 for the correction", "known_error": "Only two deep acceptors' levels were checked, which were 0.06 and 0.13 eV deeper than measured; it binds localised holes less deeply than our study in r²SCAN, by up to 2 eV in the widest gaps."}, "notes": ["Charges from +1 to −1 were calculated, in a supercell of 60 atoms whose images lie 11.0 Å apart. There, at one mean-value k-point, away from Γ, VASP relaxed twelve defect structures with PBEsol, and then, with r²SCAN+rVV10, the best at each charge that the defect held. A relaxation stops, often at its first step in the second functional, once it is predicted to gain under 4 meV more in the first or 8 meV in the second, and that gain is counted. One that runs out of steps may have up to 50 meV left. The size correction (after Kumagai and Oba) uses a static permittivity of 7.2 to 10.2 by axis. Of three sites it is on the one that is lowest at a charge of −1, by 0.07 and 0.15 eV in PBEsol. Its other charges were started only there, and on another site its levels may differ. Of the six sites that Se has, only three were calculated.", "Only the nearest neighbours are listed, so longer bonds may be left out.", "The remaining notes are on the crystal's structure and ground state.", "The gap in r²SCAN+rVV10 is typically 20 to 30% too narrow, by our tests."], "caution": "Some of these results are doubtful; see the notes after them.", "structure": {"cell": {"a": 6.063, "b": 9.103, "c": 10.547, "alpha": 102.12, "beta": 102.63, "gamma": 89.73}, "sites": [["As", "2i", 0.0573, 0.1292, 0.1643], ["As", "2i", 0.1786, 0.8173, 0.3373], ["As", "2i", 0.3925, 0.6878, 0.6667], ["As", "2i", 0.3942, 0.3701, 0.8275], ["Se", "2i", 0.0545, 0.2848, 0.8804], ["Se", "2i", 0.0854, 0.0779, 0.3829], ["Se", "2i", 0.2316, 0.3792, 0.2438], ["Se", "2i", 0.2604, 0.4275, 0.6104], ["Se", "2i", 0.3219, 0.7824, 0.8853], ["Se", "2i", 0.4955, 0.881, 0.2551]], "relaxed_in": "r²SCAN+rVV10", "starting_structure": "a guess, made by putting other elements into another crystal's structure, and relaxing or resizing it with learned potentials"}, "values": {"host_band_gap_eV": 1.9, "stable_charges": [1, 0, -1], "further_charges_may_be_stable": true, "transition_levels": [{"charges": "+1/0", "above_valence_band_eV": 0.01, "below_conduction_band_eV": 1.89}, {"charges": "0/-1", "above_valence_band_eV": 0.32, "below_conduction_band_eV": 1.58}]}, "ground_state": {"method": "r²SCAN+rVV10", "program": "our DFT code", "energy_above_hull_meV_per_atom": 21, "magnetic_order": "none"}, "notes_on_the_results": {"notes": ["VASP then ran HSE06 on three of the defect's structures and on the perfect cell, with the atoms held. Those are the states that were stable in r²SCAN or might become so, and the hybrid hasn't tested any other charge. The valence-band top is the perfect cell's highest level, moved by r²SCAN's step from its k-point to the true top, and the gap of 1.9 eV is HSE06's by our DFT code.", "As the Fermi level rises through the gap, the defect's charge goes from +1 to 0, then −1. (+1/0) lies 0.01 eV above the valence-band top and 1.89 eV below the conduction-band bottom. (0/−1) lies 0.32 eV above the valence-band top and 1.58 eV below the conduction-band bottom.", "Counting from the valence-band top, the study from r²SCAN+rVV10's energies, in the same gap, has (0/−1) at 0.36 eV. That study's energy at a charge of 0 isn't plain r²SCAN's, whose self-interaction tends to spread a carrier. The trapped hole's energy is taken from its orbital, as calculated in the same structure without that carrier.", "At a charge of −1, it has 2 As at 1.76 to 1.80 Å, where Se had 2 As at 2.42 Å, and lies 0.5 Å off the site. At a charge of 0, with one unpaired electron and 48% of the atoms' spin on one N, it has 2 As at 1.79 to 1.83 Å, where Se had 2 As at 2.42 Å, and lies 0.7 Å off the site. At a charge of +1, it has 2 As at 1.87 to 1.90 Å and 1 Se at 1.90 Å, where Se had 2 As at 2.42 Å, and lies 1.1 Å off the site, and one Se atom has moved 1.8 Å towards the defect's site.", "With self-interaction taken out, the study in r²SCAN traps a hole 0.36 eV from the valence-band top, at a charge of 0. Methods can differ by half an eV or more on such a carrier, even on one structure.", "No starting structure put a second hole into the first one's distortion, so a state with two may lie lower than any here, which would deepen its level or add one.", "The level (+1/0) lies so near the valence-band top that the charge +1 may not be stable.", "The remaining notes are on the crystal's structure and ground state.", "The crystal lies 21 meV per atom above another structure of this formula, a measured one (COD 9011471) in space group P2_1/c."]}, "run_times": {"this_property": ["Our DFT code, r²SCAN single point (20 atoms, 24 k-points): 25 s on 4 vCPUs (AMD EPYC).", "Our DFT code, r²SCAN single point (20 atoms, 72 k-points): 20 s on 16 vCPUs (AMD EPYC).", "Our DFT code, r²SCAN single point with band energies, 3 runs (20 atoms, 24 k-points): from 15 s (bands at 15 k-points) to 26 s (bands at 84 k-points) on 16 vCPUs (AMD EPYC), summing to 61 s.", "Our DFT code, HSE06 single point with band energies (20 atoms, 30 k-points, bands at 4 k-points): 6.8 min on 32 vCPUs (Intel Xeon).", "Our DFT code, r²SCAN single point with band energies (20 atoms, 45 k-points, bands at 4 k-points): 17 s on 16 vCPUs (Intel Xeon).", "Our DFT code, r²SCAN DFPT Γ-point phonons, permittivity and Born charges with their ground state (20 atoms, 36 k-points, further k-points of its own for the field's response): 4.5 min on 16 vCPUs (Intel Xeon).", "pydefect, finite-size charge corrections, 16 runs: 2 to 3 s each on 4 vCPUs (AMD EPYC), summing to 37 s.", "Its runs, timed or not, include those on the perfect crystal, and the semilocal search for the defect's structures."]}}